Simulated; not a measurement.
{"formula": "NiRh4IrGa2", "space_group": "P4/mmm", "property": "orbital make-up of the electronic states", "method": {"name": "r²SCAN, with Löwdin's projections of the states", "program": "our DFT code", "known_error": "In our tests on 61 crystals, our DFT code and VASP agreed within 0.05 eV on a centre and 1 point on a share nine times in ten, but another choice of orbitals often changes a share by 10 to 60% of itself, and typically moves a centre by 0.1 eV, or by 0.3 for an early metal's d and 0.7 for a metal's p."}, "notes": ["Our DFT code projects the states on free atoms' orbitals, made orthogonal by Löwdin's method, and our own script averages over energy, so counts and shares are approximate.", "A shell's centre is the mean energy of the middle 80% of its filled states, over all its element's atoms, and its marks are the means around their 10% and 90% points. Its count includes its share of the bonds, so a formally empty shell has one too.", "Energies are from the Fermi level, and states are counted down to −12 eV, or −17 for Ga 4s and Ga 4p. A shell may have gaps between its marks, so its centre is a mean and needn't be a level. Weight in a distant band can pull a mark far out, and the centre too.", "Densities of states are of both spins, and are converged to about 5%, except beside narrow peaks and in dips. Those at the Fermi level are averaged over about 0.1 eV, so beside a steep edge they take in its tail.", "The rest of the states lies in shells that aren't named, such as most elements' outer s, or in no orbital, as between the atoms. Most metals' empty p shells aren't projected on, so their neighbours' counts and shares take in part of that weight.", "These states are calculated without spin–orbit coupling, which would split Ir 5d.", "The remaining notes are on the crystal's structure and ground state.", "r²SCAN can give a metal moments that are too large, or that the real one lacks, and can choose the wrong order."], "caution": "The crystal's structure or ground state is in some doubt; see the notes after the results.", "structure": {"cell": {"a": 3.89, "c": 7.104}, "sites": [["Ni", "1a", 0, 0, 0], ["Rh", "4i", 0, 0.5, 0.2417], ["Ir", "1d", 0.5, 0.5, 0.5], ["Ga", "1b", 0, 0, 0.5], ["Ga", "1c", 0.5, 0.5, 0]], "relaxed_in": "r²SCAN", "starting_structure": "a calculated one from the Open Quantum Materials Database"}, "values": {"filled_shells": {"Ni 3d": {"electrons_per_atom": 8.7, "centre_eV": -2.29, "lower_mark_eV": -4.2, "upper_mark_eV": -0.9}, "Rh 4d": {"electrons_per_atom": 8.3, "centre_eV": -2.88, "lower_mark_eV": -5.3, "upper_mark_eV": -0.8}, "Ir 5d": {"electrons_per_atom": 7.8, "centre_eV": -3.3, "lower_mark_eV": -5.5, "upper_mark_eV": -0.7}, "Ga 4s": {"electrons_per_atom": 1.2, "centre_eV": -7.57, "lower_mark_eV": -9.2, "upper_mark_eV": -2.2}, "Ga 4p": {"electrons_per_atom": 2.2, "centre_eV": -4.27, "lower_mark_eV": -6.6, "upper_mark_eV": -1.3}}, "states_at_the_fermi_level_per_eV_per_atom": 0.67, "mean_states_per_eV_per_atom_in_ranges_from_the_fermi_level": {"−1.5 to 0 eV": 1.16, "−0.3 to 0 eV": 0.59, "0 to 0.3 eV": 0.97, "0 to 1.5 eV": 0.61}, "shares_at_the_fermi_level_percent": {"Rh 4d": 47, "Ir 5d": 21, "Ni 3d": 16, "Ga 4p": 7, "Ga 4s": 3, "the rest": 6}, "states_at_the_fermi_level_per_eV_per_atom_of_its_element": {"Ni 3d": 0.87, "Rh 4d": 0.64, "Ir 5d": 1.12, "Ga 4s": 0.072, "Ga 4p": 0.19}}, "ground_state": {"method": "r²SCAN", "program": "our DFT code", "energy_above_hull_meV_per_atom": 103, "magnetic_order": "antiferromagnetic", "kind_of_order_is_decided_in_this_method": false}, "notes_on_the_results": {"notes": ["Within 1.5 eV of the Fermi level the density of states, per eV and atom and averaged over about 0.1 eV, is highest (1.89) at −1.05 eV. Within 1.5 eV of the Fermi level it is lowest (0.16) at the upper end of that range.", "The remaining notes are on the crystal's structure and ground state.", "The magnetic order is undecided, since the lowest states are too close to rank with confidence."]}, "run_times": {"this_property": ["Our DFT code, r²SCAN single point with density of states (16 atoms, 243 k-points, 1,445-point k-mesh for the density of states, spin-polarised): 37 s on 16 vCPUs (AMD EPYC)."]}}